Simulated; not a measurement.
{"material": "amorphous SiO₂/largely crystalline HfO₂ with an oxide layer of 50% Ce and 50% Gd", "family": "dipole layers between amorphous silica and largely crystalline hafnia", "design": {"dopant": "Ce", "codopant": "Gd", "share": 50}, "added_cations_1e14_per_cm2": {"Ce": 3.63, "Gd": 3.63}, "method": "Learned potentials made this structure. NEP89 quenched the two films, and PET-MAD relaxed them, and then, with every mass set to 25 u, melted the middle of the stack at 5000 K, held it at 3200 K for 4.5 ps, cooled it to 1400 K in 9 ps and then to 100 K, and relaxed it. r²SCAN in VASP at 420 eV (PAW, Γ point, dipole correction) then relaxed it for up to 12 steps, towards 0.12 eV/Å. Atoms tagged 0 stayed where the potentials put them, and those tagged 2 moved as one body. A threshold shift is the vacuum step of a blank, which is the same stack with a layer of HfO₂, less this stack's. The learned potential is poor for open 4f shells, so it melted Y in place of Gd, and only the DFT relaxation tells the two apart. There Gd is trivalent, with its 4f electrons held in the core, so their levels are left out of the gap. Our DFT code has no PAW file of Eu, Gd or Yb with 4f in the core, so VASP calculated these cells. The undoped ones are our DFT code's.", "check_against_measurements": "This method missed its check: for six elements, differences between mean shifts were 0.32 V off, where 0.25 was allowed and predicting no change gives 0.44. That supports a large change's direction, and not its size. The other quantities are unchecked. No measured shift was compared for Ce. Measured with Gd alone, in other stacks: about −0.35 V from a cap of unknown dose, though +0.11 V without the gate's silicon overlayer (Caraveo-Frescas et al., Applied Physics Letters, 2012).", "limits": "There is no silicon channel, gate metal or fixed charge, and the layer was put at the interface by hand. The potentials have no explicit long-range electrostatics. PET-MAD's energies favour large dipoles more than r²SCAN's do, so it probably exaggerates differences between layers. The slab's free faces can set its gap. The melt's height is fixed by an assumed volume for each oxide, which the added thickness mostly repeats.", "note": "This is one small glass. Its step scatters from glass to glass by 0.6 to 1.2 V, depending on the layer, so only the mean of many is a prediction. A state's shares are of its weight inside VASP's PAW spheres, and another division would give other shares.", "zero_of_the_shifts": "The blank only adds HfO₂ to HfO₂, which should shift nothing, yet its vacuum step lies 0.26 ± 0.05 V from that of the stack with no layer, for an unknown cause. So the zero of these shifts is unsure by about that much, and those from the blank were mostly more negative than the measured ones.", "threshold_shift_of_all_cells_V": {"mean": -0.372, "standard_error": 0.061, "cells": 125, "mean_from_the_stack_with_no_layer": -0.116}, "r2SCAN": {"vacuum_step_hafnia_less_silica_eV": -1.033, "slab_gap_eV": 1.281, "highest_filled_state_shares": {"Si": 0.0, "O": 0.9, "Hf": 0.05, "Gd": 0.01, "Ce": 0.04}, "lowest_empty_state_shares": {"Si": 0.0, "O": 0.01, "Hf": 0.0, "Gd": 0.0, "Ce": 0.99}, "threshold_shift_V": -0.942, "largest_force_left_eV_per_angstrom": 0.172, "dopants": {"Ce": {"effective_coordination_number": 4.28, "oxygen_bond_angstrom": 2.177, "share_of_its_oxygens_on_Si": 0.33, "share_of_its_oxygens_on_Hf": 0.56}, "Gd": {"effective_coordination_number": 5.65, "oxygen_bond_angstrom": 2.282, "share_of_its_oxygens_on_Si": 0.62, "share_of_its_oxygens_on_Hf": 0.38}}, "Si_O_Si_bridges": 40, "oxygens_on_one_Si": 16, "O_O_bonds": 0}, "structure_from_the_learned_potentials": {"cell_angstrom": [10.5, 10.5, 29.0], "elements": "Si Si O O O Si O Si Si O O Si O O Si O O O O O O Si O O Si Si Si Si O O O Si O O O O Si O Si O O O O O Si O O O Si O O Si O Si O O Si O O O Si O Si O O O O O Si O Si O O O O Hf O Hf O Hf O O Hf O Hf Hf O O Hf O O O Hf O Hf O Hf O O O Hf O Hf O Hf Hf O Hf O O O O O O O O O O O O Hf O O O O Hf Hf O O Hf O O O Hf Hf Hf O Hf O O Hf O O O Gd Gd Ce O O Ce O O O O O O O Gd O O Ce Ce O O O Gd", "tags": "0110110001000111101101101011110110011101111111001001001110100000110001002121111122221222211212122111112211122121112121212212121212222122211122111111111111111111111111", "positions_angstrom": [[5.265, 9.789, 6.094], [7.57, 5.736, 9.111], [0.193, 5.052, 13.528], [4.364, 3.748, 6.499], [8.664, 5.319, 10.308], [1.35, 0.689, 14.094], [2.082, 4.79, 7.15], [4.171, 7.804, 8.107], [0.012, 1.104, 6.821], [3.65, 9.703, 11.766], [4.382, 6.175, 7.827], [0.307, 8.926, 5.829], [2.952, 1.602, 7.304], [8.895, 0.732, 11.293], [0.781, 6.093, 12.428], [3.825, 5.038, 13.414], [7.876, 0.316, 13.843], [5.263, 8.869, 7.472], [9.933, 3.118, 10.916], [9.32, 3.124, 16.375], [6.665, 4.502, 8.62], [4.557, 8.604, 11.014], [1.795, 2.945, 9.018], [0.81, 10.486, 5.933], [10.182, 1.697, 16.331], [8.231, 9.89, 6.066], [3.769, 6.571, 13.096], [7.301, 8.137, 10.544], [2.478, 10.45, 15.032], [1.019, 9.582, 11.198], [0.596, 0.721, 8.319], [4.196, 7.393, 16.014], [0.63, 1.852, 14.982], [3.448, 6.298, 5.458], [4.139, 8.991, 5.168], [10.2, 7.289, 12.532], [2.273, 0.022, 11.365], [7.651, 2.402, 9.757], [2.056, 1.378, 8.637], [4.652, 7.27, 11.942], [8.763, 8.366, 9.721], [9.2, 0.451, 16.356], [6.633, 6.814, 9.867], [5.55, 2.823, 13.712], [10.13, 4.534, 10.206], [1.997, 1.085, 12.644], [1.498, 8.148, 5.038], [10.365, 4.466, 8.626], [8.563, 2.236, 11.102], [6.758, 9.815, 5.408], [2.825, 8.132, 7.249], [6.26, 3.156, 9.477], [8.307, 6.558, 7.919], [2.994, 7.885, 5.641], [3.871, 8.12, 9.633], [2.714, 0.723, 9.942], [6.187, 3.574, 12.453], [8.932, 0.849, 6.458], [6.435, 5.162, 12.754], [9.318, 9.075, 5.14], [3.603, 5.219, 6.719], [0.397, 2.699, 6.71], [4.455, 2.186, 7.106], [5.073, 0.924, 6.268], [5.572, 3.432, 10.93], [0.773, 5.408, 10.953], [5.297, 2.321, 8.504], [10.45, 8.149, 7.248], [1.056, 3.74, 7.819], [6.047, 9.172, 10.611], [9.045, 8.014, 8.077], [8.076, 9.159, 7.499], [2.287, 5.59, 23.902], [2.155, 6.891, 12.778], [9.283, 5.59, 23.898], [2.322, 8.31, 18.655], [0.773, 9.735, 18.24], [4.014, 5.715, 19.857], [0.379, 4.458, 18.294], [7.554, 0.602, 19.833], [9.276, 2.78, 23.958], [2.282, 0.339, 23.908], [0.534, 1.631, 23.536], [0.538, 0.378, 21.952], [9.195, 3.207, 18.619], [9.289, 9.469, 22.438], [9.288, 0.341, 23.91], [0.533, 3.104, 22.15], [4.035, 6.88, 23.534], [4.582, 5.824, 16.025], [5.849, 6.998, 20.094], [5.784, 8.029, 23.961], [7.559, 5.915, 19.872], [5.78, 0.339, 23.894], [3.805, 0.442, 16.564], [7.542, 0.372, 21.952], [2.286, 4.217, 22.431], [9.25, 4.468, 20.299], [2.218, 4.459, 20.188], [0.314, 9.957, 13.898], [5.842, 3.129, 18.568], [5.728, 9.714, 20.265], [9.28, 4.215, 22.432], [7.521, 5.626, 21.952], [0.535, 5.853, 19.848], [4.132, 0.617, 19.852], [7.415, 9.702, 18.358], [5.778, 4.219, 22.435], [2.287, 2.782, 23.959], [9.275, 7.011, 19.932], [2.285, 8.032, 23.96], [2.273, 6.972, 20.178], [2.307, 9.743, 20.3], [5.957, 3.537, 16.467], [7.539, 8.35, 22.149], [9.349, 9.761, 20.187], [5.78, 5.587, 23.913], [2.348, 1.748, 19.529], [4.023, 0.37, 21.947], [0.659, 7.14, 18.225], [5.786, 9.461, 22.431], [5.777, 2.78, 23.959], [5.542, 8.132, 16.502], [4.036, 8.346, 22.141], [2.018, 4.56, 16.274], [4.03, 1.63, 23.528], [2.202, 3.344, 18.113], [4.032, 3.094, 22.134], [5.794, 4.47, 20.253], [7.534, 6.879, 23.536], [0.538, 8.35, 22.139], [0.539, 5.627, 21.947], [7.527, 3.1, 22.14], [0.637, 0.576, 19.754], [0.538, 6.883, 23.53], [2.286, 9.468, 22.433], [4.039, 5.623, 21.95], [5.788, 8.386, 18.587], [0.424, 1.903, 17.826], [0.09, 7.239, 15.616], [7.53, 1.633, 23.53], [9.29, 8.03, 23.962], [8.294, 5.694, 15.041], [7.572, 4.56, 18.32], [6.727, 5.642, 16.489], [1.606, 8.344, 14.618], [7.237, 1.482, 15.128], [3.877, 7.617, 14.379], [9.421, 1.748, 19.99], [9.34, 8.557, 18.212], [5.405, 0.514, 15.576], [7.554, 1.983, 18.302], [7.44, 7.121, 18.073], [7.78, 7.946, 12.07], [3.957, 9.709, 18.282], [2.944, 2.243, 16.5], [7.772, 3.023, 12.342], [9.58, 9.479, 12.153], [5.845, 1.768, 20.228], [4.055, 7.123, 18.416], [0.104, 5.224, 15.872], [8.345, 5.921, 12.969], [2.791, 8.108, 16.514], [4.67, 1.544, 18.114], [4.019, 4.24, 18.384], [4.047, 3.825, 15.226]]}, "structure_after_r2SCAN": {"cell_angstrom": [10.5, 10.5, 29.0], "elements": "Si Si O O O Si O Si Si O O Si O O Si O O O O O O Si O O Si Si Si Si O O O Si O O O O Si O Si O O O O O Si O O O Si O O Si O Si O O Si O O O Si O Si O O O O O Si O Si O O O O Hf O Hf O Hf O O Hf O Hf Hf O O Hf O O O Hf O Hf O Hf O O O Hf O Hf O Hf Hf O Hf O O O O O O O O O O O O Hf O O O O Hf Hf O O Hf O O O Hf Hf Hf O Hf O O Hf O O O Gd Gd Ce O O Ce O O O O O O O Gd O O Ce Ce O O O Gd", "tags": "0110110001000111101101101011110110011101111111001001001110100000110001002121111122221222211212122111112211122121112121212212121212222122211122111111111111111111111111", "positions_angstrom": [[5.265, 9.789, 6.094], [7.592, 5.714, 9.106], [0.506, 4.915, 13.579], [4.364, 3.748, 6.499], [8.671, 5.264, 10.309], [1.661, 0.537, 14.071], [2.082, 4.79, 7.15], [4.171, 7.804, 8.107], [0.012, 1.104, 6.821], [3.836, 9.651, 11.746], [4.382, 6.175, 7.827], [0.307, 8.926, 5.829], [2.952, 1.602, 7.304], [9.123, 0.58, 11.014], [0.988, 5.986, 12.467], [4.112, 4.834, 13.297], [8.156, -0.045, 13.579], [5.263, 8.869, 7.472], [9.982, 3.073, 10.882], [9.702, 3.029, 16.369], [6.665, 4.502, 8.62], [4.717, 8.53, 11.015], [1.798, 2.945, 9.022], [0.81, 10.486, 5.933], [10.486, 1.575, 16.203], [8.231, 9.89, 6.066], [4.024, 6.375, 13.022], [7.43, 8.058, 10.58], [2.77, 10.241, 14.991], [1.222, 9.444, 11.206], [0.596, 0.721, 8.319], [4.529, 7.108, 15.93], [0.992, 1.759, 14.916], [3.448, 6.298, 5.458], [4.139, 8.991, 5.168], [10.463, 7.218, 12.751], [2.444, -0.071, 11.329], [7.725, 2.348, 9.652], [2.056, 1.378, 8.637], [4.85, 7.156, 11.878], [8.846, 8.316, 9.719], [9.403, 0.431, 16.042], [6.686, 6.788, 9.889], [5.697, 2.515, 13.611], [10.141, 4.503, 10.202], [2.226, 0.981, 12.613], [1.498, 8.148, 5.038], [10.365, 4.466, 8.626], [8.683, 2.066, 10.954], [6.758, 9.815, 5.408], [2.825, 8.132, 7.249], [6.325, 3.12, 9.44], [8.307, 6.558, 7.919], [2.994, 7.885, 5.641], [3.967, 8.108, 9.646], [2.764, 0.691, 9.905], [6.366, 3.357, 12.43], [8.932, 0.849, 6.458], [6.751, 4.892, 12.898], [9.318, 9.075, 5.14], [3.603, 5.219, 6.719], [0.397, 2.699, 6.71], [4.455, 2.186, 7.106], [5.073, 0.924, 6.268], [5.708, 3.388, 10.926], [0.746, 5.398, 10.974], [5.297, 2.321, 8.504], [10.45, 8.149, 7.248], [1.056, 3.74, 7.819], [6.213, 9.124, 10.685], [9.045, 8.014, 8.077], [8.076, 9.159, 7.499], [2.7, 5.17, 23.82], [2.411, 6.709, 12.722], [9.696, 5.17, 23.817], [2.733, 7.931, 18.608], [1.153, 9.343, 18.167], [4.429, 5.339, 19.789], [0.778, 4.076, 18.298], [7.963, 0.212, 19.764], [9.689, 2.36, 23.876], [2.695, -0.081, 23.826], [0.947, 1.211, 23.454], [0.951, -0.042, 21.871], [9.577, 2.844, 18.592], [9.703, 9.048, 22.357], [9.701, -0.079, 23.828], [0.946, 2.684, 22.068], [4.448, 6.459, 23.453], [4.864, 5.526, 15.917], [6.244, 6.604, 20.02], [6.198, 7.609, 23.88], [7.943, 5.512, 19.816], [6.194, -0.081, 23.813], [4.15, 0.108, 16.518], [7.956, -0.048, 21.87], [2.699, 3.797, 22.349], [9.632, 4.064, 20.249], [2.633, 4.053, 20.132], [0.574, 9.847, 13.91], [6.232, 2.733, 18.495], [6.128, 9.318, 20.185], [9.693, 3.795, 22.351], [7.934, 5.206, 21.87], [0.968, 5.454, 19.812], [4.536, 0.227, 19.783], [7.844, 9.32, 18.295], [6.191, 3.799, 22.353], [2.7, 2.361, 23.877], [9.686, 6.582, 19.85], [2.698, 7.612, 23.879], [2.701, 6.567, 20.119], [2.707, 9.336, 20.228], [6.297, 3.168, 16.388], [7.952, 7.93, 22.068], [9.764, 9.341, 20.123], [6.193, 5.167, 23.831], [2.718, 1.326, 19.415], [4.436, -0.05, 21.865], [1.101, 6.72, 18.195], [6.199, 9.041, 22.35], [6.191, 2.36, 23.877], [5.918, 7.767, 16.44], [4.449, 7.926, 22.06], [2.342, 4.256, 16.285], [4.443, 1.21, 23.446], [2.582, 2.978, 18.087], [4.445, 2.674, 22.052], [6.205, 4.07, 20.184], [7.947, 6.459, 23.455], [0.951, 7.93, 22.058], [0.952, 5.207, 21.866], [7.941, 2.68, 22.058], [1.02, 0.157, 19.694], [0.951, 6.463, 23.448], [2.7, 9.047, 22.351], [4.452, 5.203, 21.869], [6.194, 8.016, 18.526], [0.731, 1.563, 17.702], [0.295, 7.106, 15.784], [7.944, 1.213, 23.449], [9.703, 7.609, 23.88], [8.654, 5.473, 15.046], [7.95, 4.185, 18.261], [7.024, 5.303, 16.451], [1.795, 8.148, 14.602], [7.485, 1.152, 14.891], [4.169, 7.388, 14.322], [9.837, 1.335, 19.918], [9.756, 8.086, 18.162], [5.698, 0.161, 15.463], [7.956, 1.626, 18.286], [7.829, 6.745, 18.04], [7.984, 7.76, 12.067], [4.353, 9.341, 18.216], [3.308, 1.914, 16.487], [7.878, 2.671, 12.272], [9.744, 9.413, 12.166], [6.236, 1.366, 20.155], [4.457, 6.762, 18.356], [0.465, 5.014, 15.934], [8.601, 5.821, 13.011], [3.141, 7.831, 16.47], [5.068, 1.159, 18.042], [4.415, 3.876, 18.322], [4.324, 3.521, 15.152]]}, "run_times": ["melt and quench of 2 cells with the learned potential PET-MAD, 64 runs (166 atoms): 2,301 to 6,951 s each on 4 vCPUs (AMD EPYC, Intel Xeon).", "r²SCAN relaxation in VASP, 128 runs (166 atoms): 1,410 to 22,341 s each on 16 vCPUs (AMD EPYC, Intel Xeon).", "HSE06 single point in VASP, 4 runs (166 atoms): 1,555 to 2,785 s each on 16 vCPUs (AMD EPYC, Intel Xeon)."]}